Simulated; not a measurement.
{"formula": "Ti4MnCo3", "space_group": "P4/mmm", "property": "magnetocrystalline anisotropy and orbital moments", "method": {"name": "r²SCAN with spin–orbit coupling, in the projected form, by second variation, summed by tetrahedra", "program": "dft", "known_error": "On 20 ferromagnetic metals in our tests, given their measured structures and orders, it had the measured easy direction for 16 and the anisotropy constant within a factor of two for 10, but another order can reverse its sign. r²SCAN has no unique form for spins that can tilt. On 60 random magnets with small cells, in the DFT code but with smearing, older PAW data and coarser k-meshes, the spin–orbit part in its multicollinear form, which we trust less, differed from the projected form's by a median of 21%, and had the other sign for 6. In the projected form, second variation came within 10% of self-consistent runs for 56 of the 58 of those that had both."}, "notes": ["The anisotropy field is 2K/M, the magnetic hardness is √(K/μ₀M²), and the bound on the energy product is for a coercivity as large as that field.", "The anisotropy is for 0 K, and includes the dipolar energy. We haven't tested the orbital moments against measurements.", "An element's sites are numbered as they come in the structure.", "The remaining notes are on the crystal's structure and ground state.", "r²SCAN can give a metal moments that are too large, or that the real one lacks, and can choose the wrong order."], "structure": {"cell": {"a": 2.974, "c": 11.937}, "sites": [["Ti", "2g", 0, 0, 0.12], ["Ti", "2g", 0, 0, 0.3734], ["Mn", "1c", 0.5, 0.5, 0], ["Co", "1d", 0.5, 0.5, 0.5], ["Co", "2h", 0.5, 0.5, 0.251]], "relaxed_in": "r²SCAN", "starting_structure": "a calculated one from the Alexandria database"}, "values": {"anisotropy_constant_MJ_per_m3": 0.017, "anisotropy_energy_meV_per_magnetic_atom": 0.0036, "easy_axis": "c", "direction_is_clear_of_the_k_point_error": true, "anisotropy_field_T": 0.18, "magnetic_hardness_parameter": 0.62, "bound_on_the_energy_product_kJ_per_m3": 11, "spin_magnetisation_T": 0.23, "orbital_moments_μB": {"spins along c": {"Ti1": -0.006, "Ti2": -0.014, "Co1": 0.043, "Co2": 0.04}, "spins along a": {"Ti1": -0.007, "Ti2": -0.013, "Co1": 0.043, "Co2": 0.04}}}, "ground_state": {"method": "r²SCAN", "program": "dft", "energy_above_hull_meV_per_atom": 0, "magnetic_order": "ferromagnetic"}, "notes_on_the_results": {"notes": ["Spin–orbit coupling is added to the collinear state by second variation. In r²SCAN the spin moments within atomic spheres are Ti1 −0.19, Ti2 −0.33, Mn 0.10, Co1 1.43, Co2 1.27 μB. The magnetic atoms are taken to be those of Co1 and Co2.", "The easy axis is c. Spins at right angles to it, along a, cost 0.0036 meV per magnetic atom more, so K = 0.0166 MJ/m³, to within about 0.0076 from the k-points and how they are summed.", "In meV per magnetic atom, the energy along a less that along c is made of +0.0036 from spin–orbit coupling in second variation with smearing, +0.0034 from removing the smearing and −0.0033 from the dipolar fields between the atoms (without a sample's shape). Half the change in each element's spin–orbit energy is Ti −0.0014, Mn +0.0035, Co +0.0014. That splits what two elements cause together equally between them, and would add up to the first part if second order were exact. The shares leave out what removing the smearing adds, so they are at best a rough guide to which element causes the anisotropy.", "Orbital moments are means over a site's atoms, projected on orthogonalised (Löwdin) atomic orbitals, in second variation, and positive where parallel to the atom's spin.", "The dipolar part is summed over the spin density of the run without spin–orbit coupling. It leaves out each atom's field on itself, taking an atom to be all the points that lie nearest to it. With touching spheres as the atoms, it would be −0.0031 meV per magnetic atom, in place of −0.0033.", "In its projected form, r²SCAN sees the spin density only along the direction that is being tested, so a tilt of the spins away from that direction has no exchange field.", "The finest k-mesh has 3,200 points. The directions' energies are summed on it by tetrahedra, which have no smearing but converge more slowly with the k-mesh. The density, the spin and orbital moments and the elements' shares have a Gaussian smearing of 0.1 eV. The PAW data and the cutoff, of 561 eV, are the defaults of the DFT code."]}, "run_times": {"this_property": ["r²SCAN single point (8 atoms, 400 k-points, spin-polarised): 28 s on 4 vCPUs (Intel Xeon).", "NumPy and SciPy, dipolar sum over the spin density: 5 s on 4 vCPUs (Intel Xeon).", "r²SCAN single point with force-theorem magnetic anisotropy, continued from the converged state (8 atoms, 400 k-points, 3,200-point k-mesh for the non-self-consistent bands, spin-polarised): 3.5 min on 4 vCPUs (Intel Xeon).", "Together these used 16 vCPU-minutes."]}}